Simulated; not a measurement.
{"formula": "Si2ON2", "space_group": "Cmc2_1", "property": "point defect", "of": {"defect": "As on Si's site"}, "method": {"name": "DD-RSH-CAM supercell at one k-point, with the atoms relaxed from where r²SCAN left them after a search in PBEsol, and corrected for its size, with r²SCAN's changes of energy in a larger supercell of 160 atoms", "program": "VASP 6.6.1, with our DFT code for the band gap and the permittivities, and pydefect 0.10.1 for the correction", "known_error": "Seventeen donors' levels were 0.19 eV from measured ones on average, but the six deeper than 0.1 eV were 0.4 off and the worst 1.7; those tests had no larger supercell and no relaxation in the hybrid. This method failed a later check on impurities of many sorts, though it would have passed without the cases in Ge. It missed 6 of 24 measured levels, and we allowed at most a fifth. With each missed one put at a band edge, it was off by 19% of the gap on average, and a guess of mid-gap by 28%. That leaves out 82 more, which it hadn't settled or hadn't been run for. Of the 17 in hosts other than Ge it missed 3, and was off by 14%, against that guess's 25%."}, "notes": ["Charges from +1 to −3 were calculated, in a supercell of 80 atoms whose images lie 10.5 Å apart. There, at one mean-value k-point, away from Γ, VASP relaxed 27 defect structures with PBEsol, and then, with r²SCAN, the best at each charge that the defect held. A relaxation stops, often at its first step in the second functional, once it is predicted to gain under 4 meV more in the first or 8 meV in the second, and that gain is counted. One that runs out of steps may have up to 50 meV left. The size correction (after Kumagai and Oba) uses a static permittivity of 5.3 to 6.4 by axis.", "Only the nearest neighbours are listed, so longer bonds may be left out.", "In our tests on nine oxides of Zn, Cd or main-group metals, DD-RSH-CAM's gap was always wider than the measured one, by 0.7 eV on average. So this gap may be too wide, and levels may lie nearer one edge or both than is given.", "The remaining notes are on the crystal's structure and ground state.", "The gap in r²SCAN is typically 20 to 30% too narrow, by our tests."], "caution": "Some of these results are doubtful; see the notes after them.", "structure": {"cell": {"a": 8.885, "b": 5.501, "c": 4.856}, "sites": [["Si", "8b", 0.1768, 0.1506, 0], ["O", "4a", 0, 0.2108, 0.0513], ["N", "8b", 0.2183, 0.1241, 0.6552]], "relaxed_in": "r²SCAN", "starting_structure": "a measured one from the Crystallography Open Database"}, "values": {"host_band_gap_eV": 8.13, "stable_charges": [1, -1, -3], "transition_levels": [{"charges": "+1/-1", "above_valence_band_eV": 4.96, "below_conduction_band_eV": 3.18}, {"charges": "-1/-3", "above_valence_band_eV": 6.84, "below_conduction_band_eV": 1.29}]}, "ground_state": {"method": "r²SCAN", "program": "our DFT code", "energy_above_hull_meV_per_atom": 0, "magnetic_order": "none"}, "notes_on_the_results": {"notes": ["VASP then relaxed the perfect cell and five of the defect's structures in DD-RSH-CAM, on the same lattice. The perfect cell's atoms moved by up to 0.10 Å, which gained 0.27 eV, and the defect's structures were given the same moves beforehand. The valence-band top is the perfect cell's highest level, moved by r²SCAN's step from its k-point to the true top. The gap of 8.13 eV is DD-RSH-CAM's by our DFT code on r²SCAN's structure, less the 0.11 eV by which relaxing narrowed it at the cell's k-point. DD-RSH-CAM's share of exact exchange falls from 100% at short range to 31% at long range, which is the inverse of the crystal's electronic permittivity, and is half way between at 0.3 Å.", "With r²SCAN, VASP also relaxed the states that are stable or nearly so in a larger supercell, of 160 atoms whose images lie 13.2 Å apart, and corrected them likewise. That changed their energies by −0.02 eV at +1, +0.06 eV at 0, +0.17 eV at −1, −0.04 eV at −2 and −0.15 eV at −3. DD-RSH-CAM wasn't run in that cell, and its energies at those charges are given the same changes. A still larger cell might move a level by up to as much again, either way.", "As the Fermi level rises through the gap, the defect's charge goes from +1 to −1, then −3. (+1/−1) lies 4.96 eV above the valence-band top and 3.18 eV below the conduction-band bottom. It takes more than one electron at once (negative U), and there the charge 0 lies 0.18 eV higher. (−1/−3) lies 6.84 eV above the valence-band top and 1.29 eV below the conduction-band bottom. It takes more than one electron at once (negative U), and there the charge −2 lies 0.34 eV higher.", "Counting from the valence-band top, the study from r²SCAN's energies, in HSE06's gap of 6.6 eV, has (+1/−1) at 3.62 eV; (−1/−3) at 5.63 eV. That puts (+1/−1) 2.99 eV and (−1/−3) 0.98 eV below HSE06's conduction-band bottom.", "At a charge of +1, it has 1 O at 1.68 Å and 3 N at 1.74 Å, where Si had 1 O at 1.61 Å and 3 N at 1.72 Å. At a charge of −1, it has 3 N at 1.87 to 2.10 Å and 1 O at 1.94 Å, where Si had 1 O at 1.61 Å and 3 N at 1.72 Å, and lies 0.4 Å off the site, and one O atom has moved 0.8 Å away from the defect's site. At a charge of −3, it has 2 N at 1.92 to 1.98 Å and 1 O at 2.27 Å, where Si had 1 O at 1.61 Å and 3 N at 1.72 Å (of which 1 N is now 2.66 Å away), and lies 0.6 Å off the site, and one O atom has moved 1.5 Å away from the defect's site.", "The defect's own relaxation in DD-RSH-CAM gained 0.04 eV at +1, 0.06 eV at 0, 0.07 eV at −1, 0.14 eV at −2 and 0.14 eV at −3.", "The following capture's numbers are only for information, and aren't settled, since one of its two states isn't counted as stable. At a charge of −1 the defect can capture a hole from the valence-band top, which frees 4.78 eV. The atoms then move, by 2.6 amu^½ Å in mass-weighted distance, and give 1.48 eV to phonons, so the emission peaks at 3.29 eV. Of that relaxation, 0.29 eV is the correction for the cell's size, mostly for the ions' polarisation beyond it. The motion and its forces are only those within the cell. By the forces that set off that motion, the phonons' mean energy is 77 meV, and so the Huang–Rhys factor is 19. That makes the band 0.80 eV wide at half its height in the cold, and 0.84 eV at 300 K. The two states' parabolas cross 1.8 eV up, which is the classical barrier to capture without light. Any error in DD-RSH-CAM's gap passes into these energies. This capture is at the level (0/−1), 4.78 eV above the valence-band top and 3.36 eV below the conduction-band bottom. That isn't among the levels above, since the state at a charge of 0 misses being stable by 0.18 eV where it comes nearest. In that state, with one unpaired electron and 89% of the atoms' spin on one As, one N and one O, it has 3 N at 1.80 to 1.91 Å and 1 O at 1.83 Å, where Si had 1 O at 1.61 Å and 3 N at 1.72 Å.", "The functionals r²SCAN, HSE06 and DD-RSH-CAM agree that this defect can turn positive (a donor level) or negative (an acceptor level), and that it is stable at a charge of +1, −1 and −3. A level counts here however deep it is, and needn't dope the crystal. Further charges may be stable in r²SCAN. Of the levels that can be compared, (+1/−1) differs most: r²SCAN, HSE06 and DD-RSH-CAM put it 55%, 55% and 61% of the way up their gaps, and differ by 6% of the gap. These results aren't independent: each hybrid starts from r²SCAN's structures and spins and tries no other charge, and r²SCAN takes HSE06's band edges.", "Across a series of dopants on Si's site in this crystal, r²SCAN, HSE06 and DD-RSH-CAM mostly agree on the trend of the levels that all three give as values. Among 9 dopants, 36 pairs of those levels have the same charges and lie at least 5% of the gap apart in some functional, and all three put 34 of these pairs in the same order. That leaves out any level that one of them doesn't settle, on which they may agree less. On whether a dopant can turn positive, negative, both or neither anywhere in the gap, they agree for 6 of the 7 whose stable charges all three give."]}, "run_times": {"this_property": ["Our DFT code, r²SCAN DFPT permittivity and Born charges with their ground state (10 atoms, 72 k-points, further k-points of its own for the field's response): 9 s on 4 vCPUs (AMD EPYC).", "Our DFT code, RPA@r²SCAN dielectric matrix at one q-point with its ground state (10 atoms, 6 k-points, 1,065 empty bands, 150 eV screening cutoff): 17 s on 16 vCPUs (AMD EPYC).", "Our DFT code, DD-RSH-CAM single point (10 atoms, 60 k-points): 16 s on 16 vCPUs (AMD EPYC).", "Our DFT code, DD-RSH-CAM's screened stand-in single point with band energies (10 atoms, 60 k-points, bands at 2 k-points): 23 s on 16 vCPUs (AMD EPYC).", "Our DFT code, r²SCAN single point (10 atoms, 72 k-points): 4 s on 4 vCPUs (AMD EPYC).", "Our DFT code, HSE06 single point with band energies (10 atoms, 60 k-points, bands at 2 k-points): 28 s on 16 vCPUs (AMD EPYC).", "Our DFT code, r²SCAN single point with band energies (10 atoms, 180 k-points, bands at 4 k-points): 5 s on 4 vCPUs (AMD EPYC).", "Our DFT code, r²SCAN DFPT Γ-point phonons, permittivity and Born charges with their ground state (10 atoms, 72 k-points, further k-points of its own for the field's response): 14 s on 16 vCPUs (AMD EPYC).", "pydefect, finite-size charge corrections, 37 runs: 2 to 3 s each on 4 vCPUs, summing to 75 s.", "Its runs, timed or not, include those on the perfect crystal, and the semilocal search for the defect's structures."]}}